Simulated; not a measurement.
{"formula": "Li2MnNpS4", "space_group": "P2/m", "property": "Bader charges", "method": {"name": "r²SCAN, with Bader's analysis of the density", "program": "our DFT code", "known_error": "In our tests on over 100 crystals, our DFT code's and VASP's mean charges of an element differed by 0.01 e in the median, and by about 0.3 e at most, in perchlorates, where our DFT code's match a calculation with all the electrons."}, "notes": ["A Bader charge is not an oxidation state: in a salt it's usually smaller, and in an alloy it also counts how the atoms share the space.", "Our own script averages the atoms' charges, and gives any maximum of the density on a bond between two like atoms of a non-metal or metalloid to those atoms.", "The values leave out spin–orbit coupling.", "The remaining notes are on the crystal's structure and ground state.", "A partly filled 5f shell has several states in r²SCAN, and a calculation can end in one that is up to 0.1 eV per atom above the lowest, with another gap and another ranking of the magnetic orders.", "The ground state's moments on neptunium are the spins alone, without the orbital moments that spin–orbit coupling brings. The real moments on neptunium, and their order, may be quite different, or they may vanish.", "r²SCAN puts the filled 5f levels of neptunium too high and the empty ones too low, so the real gap may be much wider than r²SCAN's.", "r²SCAN can choose the wrong magnetic order, or give one to a crystal that really has none."], "caution": "The crystal's structure or ground state is in some doubt; see the notes after the results.", "values": {"mean_charges_e": {"Li": 0.91, "Mn": 1.29, "Np": 2.02, "S": -1.28}, "mean_basin_volumes_Å3": {"Li": 3.8, "Mn": 11.8, "Np": 18.4, "S": 28.8}}, "structure": {"cell": {"a": 6.446, "b": 3.859, "c": 6.498, "beta": 108.81}, "sites": [["Li", "1a", 0, 0, 0], ["Li", "1e", 0.5, 0.5, 0], ["Mn", "1f", 0, 0.5, 0.5], ["Np", "1g", 0.5, 0, 0.5], ["S", "2m", 0.238, 0, 0.7393], ["S", "2n", 0.2456, 0.5, 0.2489]], "relaxed_in": "r²SCAN", "starting_structure": "a calculated one from the Alexandria database"}, "ground_state": {"method": "r²SCAN", "program": "our DFT code", "energy_above_hull_meV_per_atom": 12, "magnetic_order": "antiferromagnetic"}, "notes_on_the_results": {"notes": ["The remaining notes are on the crystal's structure and ground state.", "In its magnetic order, a distortion shifts atoms by up to 0.01 Å, which is averaged out in the structure that is given."]}, "run_times": {"this_property": ["Our DFT code, r²SCAN single point with Bader charges (16 atoms, 140 k-points, spin-polarised): 78 s on 16 vCPUs (Intel Xeon)."]}}